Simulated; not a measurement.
{"formula": "Cu12Sb3AsS16", "space_group": "Amm2", "property": "dielectric response", "method": {"name": "r²SCAN perturbation theory, at 0 K", "program": "dft", "known_error": "In our tests against measurements, in r²SCAN, electronic permittivities were typically 5% off (81 crystals)."}, "notes": ["HSE06, or a U, can also open a gap in a crystal that is really a metal, and an insulator's response then doesn't apply to it.", "The remaining notes are on the crystal's structure and ground state.", "The ground state's two gaps alone don't show whether spin–orbit coupling has inverted the bands.", "r²SCAN puts Cu's and Ag's filled d levels too high, so such a compound's gap is typically 0.6 to 1.1 eV too narrow, and can close."], "structure": {"cell": {"a": 15.115, "b": 7.553, "c": 10.681}, "sites": [["Cu", "2a", 0, 0, 0.0002], ["Cu", "2b", 0.5, 0, 0], ["Cu", "4c", 0.2559, 0, 0.4985], ["Cu", "8f", 0.1261, 0.2489, 0.2496], ["Cu", "8f", 0.379, 0.2481, 0.2489], ["Sb", "2a", 0, 0, 0.4998], ["Sb", "4c", 0.2506, 0, 0.9996], ["As", "2b", 0.5, 0, 0.4979], ["S", "4c", 0.1194, 0, 0.8684], ["S", "4c", 0.1332, 0, 0.37], ["S", "4c", 0.3783, 0, 0.3711], ["S", "4c", 0.3809, 0, 0.8673], ["S", "4d", 0, 0.2384, 0.1327], ["S", "4e", 0.5, 0.2515, 0.1215], ["S", "8f", 0.2521, 0.2392, 0.6321]], "relaxed_in": "r²SCAN", "starting_structure": "a calculated one from the Materials Project"}, "values": {"static_permittivity": null, "electronic_permittivity": null, "ionic_permittivity": null, "refractive_index": null, "principal_refractive_indices": null, "birefringence": null, "reflectance_below_the_gap": null, "electronic_polarisability_Å3_per_formula_unit": null, "static_permittivity_tensor": null, "electronic_permittivity_tensor": null, "born_charges_e": null, "infrared_active_frequencies_cm-1": null, "permittivity_that_each_adds": null, "other_optical_frequencies_cm-1": null, "highest_polar_longitudinal_frequency_cm-1": null}, "ground_state": {"method": "r²SCAN", "program": "dft", "energy_above_hull_meV_per_atom": 19, "magnetic_order": "none"}, "notes_on_the_results": {"notes": ["No permittivity is given. In r²SCAN the crystal has no gap, so it screens a steady field completely.", "The crystal has no gap in r²SCAN, and a separate run found one of 0.48 eV in HSE06. Band gap in HSE06, with spin–orbit coupling: 0.47 eV, against 0.48 eV without it."]}}